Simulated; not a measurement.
{"series": "Exchange of hydroxide, oxide or water for HF, to give Ti(IV) with n × fluoride, at a net charge of 0", "what_changes": "the number of ligands, n", "about": "These values are gathered from the members' own records, and the series may have further members that aren't given here. A pair of members is compared in the methods that have both. The methods disagree on it if two put it in opposite orders, each by more than any stated margin, and it's otherwise too close to tell if one is within that margin. Signs are counted likewise. A percentage is null where the mean size is within the margin. Agreement between methods doesn't show that they're right.", "quantities": [{"quantity": "log₁₀ K of exchange, with 12 outer waters", "methods_and_checks": ["Single points in def2-TZVPD and SMD water, with any CCSD(T) in a local approximation (DLPNO) and near its basis limit, on B3LYP-D4's structures and vibrations of the lowest forms that a learned potential proposed, at 25 °C. Any CCSD(T) has ωB97M-V's outer waters. All methods share their arrangements, which scatter by about 6 kJ/mol a solute, so small differences between members may be chance. We found too few measured constants of this sort to check it. As a rough guide, this is the check of our binding constants. Against 553 binding constants that were measured, or follow from measured constants, ωB97M-V's values with 12 outer waters were 2.5 powers of ten off on average (50% of their mean size), with a mean error of +1.8.", "The local approximation can err more for a metal's oxo ions than for other species. On seven such reactions it was within 0.04 eV of canonical CCSD(T) for four, and off by 1.0, 2.2 and 2.3 powers of ten for the rest, the last being for HMnO₄'s pKa with no outer waters, which it puts at −2.0 against the canonical −4.3 (about 50% off)."], "members": [{"member": "n = 1", "note": "[Ti(OH)₄(H₂O)₂] + HF ⇌ [TiF(OH)₃(H₂O)₂] + H₂O.", "ωB97M-V": 7.6, "PBE0-D3(BJ)": 7.0, "r²SCAN-D4": 6.6, "CCSD(T)": 7.3}, {"member": "n = 2", "note": "[TiF(OH)₃(H₂O)₂] + HF ⇌ [TiF₂(OH)₂(H₂O)₂] + H₂O.", "ωB97M-V": 8.5, "PBE0-D3(BJ)": 7.0, "r²SCAN-D4": 6.2, "CCSD(T)": 8.1}, {"member": "n = 3", "note": "[TiF₂(OH)₂(H₂O)₂] + HF ⇌ [TiF₃(OH)(H₂O)₂] + H₂O.", "ωB97M-V": 3.5, "PBE0-D3(BJ)": 3.3, "r²SCAN-D4": 3.0, "CCSD(T)": 3.2}, {"member": "n = 4", "note": "[TiF₃(OH)(H₂O)₂] + HF ⇌ [TiF₄(H₂O)₂] + H₂O.", "ωB97M-V": 5.3, "PBE0-D3(BJ)": 4.8, "r²SCAN-D4": 3.9, "CCSD(T)": 5.0}], "agreement": {"margin": 0.5, "all methods": {"on_each_member's_sign": {"agree": 4, "disagree": 0}, "on_each_pair's_order": {"agree": 5, "disagree": 0, "too_close_to_tell": 1}}, "PBE0-D3(BJ) against ωB97M-V": {"on_each_member's_sign": {"agree": 4, "disagree": 0}, "on_each_pair's_order": {"agree": 5, "disagree": 0, "too_close_to_tell": 1}, "mean_difference": -0.7, "mean_absolute_difference_as_percent_of_the_mean_size": 11.2, "mean_absolute_difference_in_changes_between_members_as_percent_of_their_mean_size": 23.1}, "r²SCAN-D4 against ωB97M-V": {"on_each_member's_sign": {"agree": 4, "disagree": 0}, "on_each_pair's_order": {"agree": 5, "disagree": 0, "too_close_to_tell": 1}, "mean_difference": -1.3, "mean_absolute_difference_as_percent_of_the_mean_size": 20.9, "mean_absolute_difference_in_changes_between_members_as_percent_of_their_mean_size": 33.5}, "CCSD(T) against ωB97M-V": {"on_each_member's_sign": {"agree": 4, "disagree": 0}, "on_each_pair's_order": {"agree": 6, "disagree": 0}, "mean_difference": -0.325, "mean_absolute_difference_as_percent_of_the_mean_size": 5.2, "mean_absolute_difference_in_changes_between_members_as_percent_of_their_mean_size": 1.7}}}, {"quantity": "log₁₀ K of exchange, with no outer waters", "methods_and_checks": ["Single points in def2-TZVPD and SMD water, with any CCSD(T) in a local approximation (DLPNO) and near its basis limit, on B3LYP-D4's structures and vibrations of the lowest forms that a learned potential proposed, at 25 °C. Each species' form was chosen by ωB97M-V, allowing for outer waters, and so needn't be its lowest without them, or in another method. We found too few measured constants of this sort to check it. As a rough guide, this is the check of our binding constants. Against 553 binding constants that were measured, or follow from measured constants, ωB97M-V's values with no outer waters were 9.3 powers of ten off on average (185% of their mean size), with a mean error of +9.3.", "The local approximation can err more for a metal's oxo ions than for other species. On seven such reactions it was within 0.04 eV of canonical CCSD(T) for four, and off by 1.0, 2.2 and 2.3 powers of ten for the rest, the last being for HMnO₄'s pKa with no outer waters, which it puts at −2.0 against the canonical −4.3 (about 50% off)."], "members": [{"member": "n = 1", "note": "[Ti(OH)₄(H₂O)₂] + HF ⇌ [TiF(OH)₃(H₂O)₂] + H₂O.", "ωB97M-V": 11.6, "PBE0-D3(BJ)": 11.3, "r²SCAN-D4": 11.8, "LC-ωPBE-D3(BJ)": 12.0, "CCSD(T)": 11.3}, {"member": "n = 2", "note": "[TiF(OH)₃(H₂O)₂] + HF ⇌ [TiF₂(OH)₂(H₂O)₂] + H₂O.", "ωB97M-V": 10.3, "PBE0-D3(BJ)": 10.2, "r²SCAN-D4": 10.9, "LC-ωPBE-D3(BJ)": 10.9, "CCSD(T)": 9.9}, {"member": "n = 3", "note": "[TiF₂(OH)₂(H₂O)₂] + HF ⇌ [TiF₃(OH)(H₂O)₂] + H₂O.", "ωB97M-V": 8.7, "PBE0-D3(BJ)": 8.5, "r²SCAN-D4": 9.1, "LC-ωPBE-D3(BJ)": 9.2, "CCSD(T)": 8.4}, {"member": "n = 4", "note": "[TiF₃(OH)(H₂O)₂] + HF ⇌ [TiF₄(H₂O)₂] + H₂O.", "ωB97M-V": 7.1, "PBE0-D3(BJ)": 7.0, "r²SCAN-D4": 7.7, "LC-ωPBE-D3(BJ)": 7.7, "CCSD(T)": 6.8}], "agreement": {"margin": 0.5, "all methods": {"on_each_member's_sign": {"agree": 4, "disagree": 0}, "on_each_pair's_order": {"agree": 6, "disagree": 0}}, "PBE0-D3(BJ) against ωB97M-V": {"on_each_member's_sign": {"agree": 4, "disagree": 0}, "on_each_pair's_order": {"agree": 6, "disagree": 0}, "mean_difference": -0.175, "mean_absolute_difference_as_percent_of_the_mean_size": 1.9, "mean_absolute_difference_in_changes_between_members_as_percent_of_their_mean_size": 4.6}, "r²SCAN-D4 against ωB97M-V": {"on_each_member's_sign": {"agree": 4, "disagree": 0}, "on_each_pair's_order": {"agree": 6, "disagree": 0}, "mean_difference": 0.45, "mean_absolute_difference_as_percent_of_the_mean_size": 4.8, "mean_absolute_difference_in_changes_between_members_as_percent_of_their_mean_size": 9.3}, "LC-ωPBE-D3(BJ) against ωB97M-V": {"on_each_member's_sign": {"agree": 4, "disagree": 0}, "on_each_pair's_order": {"agree": 6, "disagree": 0}, "mean_difference": 0.525, "mean_absolute_difference_as_percent_of_the_mean_size": 5.6, "mean_absolute_difference_in_changes_between_members_as_percent_of_their_mean_size": 4.6}, "CCSD(T) against ωB97M-V": {"on_each_member's_sign": {"agree": 4, "disagree": 0}, "on_each_pair's_order": {"agree": 6, "disagree": 0}, "mean_difference": -0.325, "mean_absolute_difference_as_percent_of_the_mean_size": 3.4, "mean_absolute_difference_in_changes_between_members_as_percent_of_their_mean_size": 2.0}}}, {"quantity": "the product's shortest bond from the centre to that ligand, in Å", "methods_and_checks": ["B3LYP-D4 in C-PCM water, with no outer waters. Each species' form was chosen by ωB97M-V, allowing for outer waters, and so needn't be its lowest without them, or in another method."], "members": [{"member": "n = 1", "note": "In [TiF(OH)₃(H₂O)₂].", "B3LYP-D4": 1.873}, {"member": "n = 2", "note": "In [TiF₂(OH)₂(H₂O)₂].", "B3LYP-D4": 1.856}, {"member": "n = 3", "note": "In [TiF₃(OH)(H₂O)₂].", "B3LYP-D4": 1.814}, {"member": "n = 4", "note": "In [TiF₄(H₂O)₂].", "B3LYP-D4": 1.796}]}]}